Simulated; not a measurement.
{"formula": "WGe2", "space_group": "I4/mmm", "property": "dilute substitutional solute", "of": {"solute": "Zr"}, "method": {"name": "r²SCAN supercell, relaxed in a fixed cell and corrected for its strain", "program": "dft", "known_error": "In pure non-magnetic metals, plain r²SCAN missed 22 measured heats of solution by 0.13 eV on average and up to 0.5, 32 changes of volume by 0.6 Å³ and up to 3.8, with transition metals' the worst, and 18 bindings with a vacancy by 0.07 eV and up to 0.2, and all three heats at saturation were 0.3 to 0.7 eV too high; no compound was checked."}, "notes": ["One atom of Zr took the place of one of W or Ge in a supercell of 48 atoms that repeats every 9.4 Å, and the atoms were relaxed in the fixed cell. Each of two unlike sites was calculated.", "The values leave out spin–orbit coupling.", "The remaining notes are on the crystal's structure and ground state.", "The measured crystal that matches it was made under high pressure, and may be only metastable at normal pressure.", "A real form can lie above another if it is made at high pressure or temperature. DFT can also misrank two forms, as r²SCAN puts rutile above anatase, and hcp Co above bcc."], "caution": "The crystal's structure or ground state is in some doubt; see the notes after the results.", "structure": {"cell": {"a": 3.323, "c": 8.179}, "sites": [["W", "2a", 0, 0, 0], ["Ge", "4e", 0, 0, 0.3377]], "relaxed_in": "r²SCAN", "starting_structure": "a calculated one from the Materials Project"}, "values": {"replaces": "W", "heat_of_solution_from_its_element_eV": -1.2, "chemical_potential_of_the_replaced_atom_for_that_heat_from_its_element_eV": 0.0, "heat_of_solution_at_saturation_eV": 0.68, "change_of_volume_Å3_per_solute_atom": 8.2}, "ground_state": {"method": "r²SCAN", "program": "dft", "energy_above_hull_meV_per_atom": 127, "magnetic_order": "none"}, "notes_on_the_results": {"notes": ["Its heat of solution on W is −1.20 eV, counted from ω-Zr (space group P6/mmm, lower in r²SCAN than its usual form), so dissolving it gives off heat. By these energies the host lies above a mixture of other phases, and so can't grow in equilibrium. The conditions that those would set stand in for its growth, with a chemical potential, counted from the element at 0 K, of 0.00 eV for W. The heat would be 0.36 eV on Ge. At saturation the heat on W is 0.68 eV, with chemical potentials, counted from the elements at 0 K, of −1.88 eV for Zr and 0.00 eV for W, in equilibrium with elemental Ge, elemental W and solid ZrGe₂ from the Materials Project. The higher the heat at saturation, the less dissolves. The host lies 127 meV per atom above its competing phases of other formulas, and is taken as level with them for the chemical potentials, which is a convention: setting them by the host and some of those phases could move a heat by many times that much.", "With the Zr on W, relaxing moves the nearest atoms: 10 Ge by 0.04 Å outwards. The Zr stays on the site, and as nearest neighbours has 10 Ge at 2.74 to 2.79 Å. By the cell's stress and the host's bulk modulus, each atom of Zr would swell the crystal by 8.2 Å³, or 54% of a mean atom's volume. For the fixed cell's strain, 0.04 eV has been taken off its energy there. The Zr has next to no moment.", "On Ge the Zr would change the volume by +9.4 Å³, and has 5 Ge at 2.71 to 2.78 Å and 5 W at 2.80 Å.", "No site between the atoms was calculated. Each cell was relaxed again after the Zr had been pushed 0.3 Å off its place, so that no symmetry could hold it. That gained no more than 0.02 eV. A lower form may still have been missed. Zero-point motion and the entropy of vibrations are left out.", "The remaining notes are on the crystal's structure and ground state.", "Another structure of this formula, one from the Materials Project in space group Pnma, lies 58 meV per atom below the crystal."]}, "run_times": {"this_property": ["Choice of a supercell: 2 s on 16 vCPUs (AMD EPYC).", "r²SCAN single point (3 atoms, 3,200 k-points): 13 s on 4 vCPUs (AMD EPYC).", "r²SCAN single point, 2 runs (3 atoms, 3,200 k-points): 13 s each on 4 vCPUs (Intel Xeon).", "r²SCAN single point, 4 runs (48 atoms): from 29 s (3×3×3 k-mesh, spin-polarised) to 58 s (200 k-points) on 16 vCPUs, summing to 3.1 min.", "r²SCAN relaxation in a fixed cell, 6 runs (48 atoms, 3×3×3 k-mesh): from 19 s (4 steps) to 42 s (6 steps) on 16 vCPUs, summing to 3.1 min.", "Together these used 1.7 vCPU-hours.", "Its runs, timed or not, include those on the perfect crystal, but not any shared ones behind its elements' energies and its competing phases."]}}